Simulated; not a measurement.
{"formula": "Fe2CoAl", "space_group": "Pmmm", "property": "Bader charges", "method": {"name": "r²SCAN, with Bader's analysis of the density", "program": "our DFT code", "known_error": "In our tests on over 100 crystals, our DFT code's and VASP's mean charges of an element differed by 0.01 e in the median, and by about 0.3 e at most, in perchlorates, where our DFT code's match a calculation with all the electrons."}, "notes": ["Sites are numbered by element in the order of the structure's list, and are given only where an element's atoms differ by 0.05 e or more.", "A Bader charge is not an oxidation state: in a salt it's usually smaller, and in an alloy it also counts how the atoms share the space.", "Our own script averages the atoms' charges, and gives any maximum of the density on a bond between two like atoms of a non-metal or metalloid to those atoms.", "Electrons between the atoms, as in an electride, count as an atom's unless the density has a maximum there.", "The remaining notes are on the crystal's structure and ground state.", "r²SCAN puts the magnetic metals Cr, Fe and Co too low in energy beside many of their compounds, so one that has been made can seem unstable, most of all where that element is among its competing phases.", "r²SCAN can give a metal moments that are too large, or that the real one lacks, and can choose the wrong order."], "caution": "The crystal's structure or ground state is in some doubt; see the notes after the results.", "structure": {"cell": {"a": 2.944, "b": 3.955, "c": 4.052}, "sites": [["Fe", "1a", 0, 0, 0], ["Fe", "1f", 0.5, 0.5, 0], ["Co", "1d", 0.5, 0, 0.5], ["Al", "1g", 0, 0.5, 0.5]], "relaxed_in": "r²SCAN", "starting_structure": "a calculated one from the Alexandria database"}, "values": {"mean_charges_e": {"Fe": -0.28, "Co": -1.1, "Al": 1.67}, "charges_of_unlike_sites_e": {"Fe1": 0.09, "Fe2": -0.66}, "mean_basin_volumes_Å3": {"Fe": 12.8, "Co": 15.1, "Al": 6.4}}, "ground_state": {"method": "r²SCAN", "program": "our DFT code", "energy_above_hull_meV_per_atom": 80, "magnetic_order": "ferromagnetic"}, "notes_on_the_results": {"notes": ["The remaining notes are on the crystal's structure and ground state.", "Another structure of this formula, one from OQMD in space group F-43m, lies 11 meV per atom below the crystal."]}, "run_times": {"this_property": ["Our DFT code, r²SCAN single point with Bader charges (4 atoms, 4,224 k-points, spin-polarised): 42 s on 16 vCPUs (AMD EPYC)."]}}